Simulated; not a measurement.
{"formula": "Ba2Sr4Ca", "space_group": "C2/m", "property": "orbital make-up of the electronic states", "method": {"name": "r²SCAN, with Löwdin's projections of the states", "program": "our DFT code", "known_error": "In our tests on 61 crystals, our DFT code and VASP agreed within 0.05 eV on a centre and 1 point on a share nine times in ten, but another choice of orbitals often changes a share by 10 to 60% of itself, and typically moves a centre by 0.1 eV, or by 0.3 for an early metal's d and 0.7 for a metal's p."}, "notes": ["Our DFT code projects the states on free atoms' orbitals, made orthogonal by Löwdin's method, and our own script averages over energy, so counts and shares are approximate."], "caution": "The crystal's structure or ground state is in some doubt; see the notes after the results.", "structure": {"cell": {"a": 21.14, "b": 4.14, "c": 10.69, "beta": 119.68}, "sites": [["Ba", "4i", 0.2182, 0, 0.1482], ["Sr", "4i", 0.0736, 0, 0.7058], ["Sr", "4i", 0.3697, 0, 0.6033], ["Ca", "2a", 0, 0, 0]], "relaxed_in": "r²SCAN", "starting_structure": "a calculated one from the Alexandria database"}, "values": {"filled_shells": null, "shares_at_the_fermi_level_percent": null}, "ground_state": {"method": "r²SCAN", "program": "our DFT code", "energy_above_hull_meV_per_atom": 66, "magnetic_order": "antiferromagnetic"}, "notes_on_the_results": {"notes": ["A run for this analysis departs from the ground state's: the energy differs by over 25 meV per atom. So one of the two isn't converged, or they are in different states. For that reason its figures, which follow, don't count as the crystal's values. Filled states per atom, of the shells that this analysis covers, with their centre, and in brackets their mean energies around the 10% and the 90% mark: Ba 5p, 6.0 electrons at −14.69 eV (−14.88 to −14.57). Energies are from the Fermi level, and states are counted down to −17 eV. A shell may have gaps between its marks, and a little weight in a distant band can pull either one far out.", "A run for this analysis departs from the ground state's: the energy differs by over 25 meV per atom. So one of the two isn't converged, or they are in different states. For that reason its figures, which follow, don't count as the crystal's values. States at the Fermi level, per eV and per atom of each element: Ba 5d 0.836, Sr 4d 0.626 and Ca 3d 0.443. So the states there are 29% Ba 5d, 44% Sr 4d, 8% Ca 3d and 19% in other orbitals. The d shells of Ba, Sr and Ca are wide enough to take in part of their neighbours' states, so their shares can be too high. All the states, of both spins, per eV and atom: 0.819 at the Fermi level. Below it they average 1.102 over 0.3 eV and 0.922 over 1.5 eV, and above it 1.682 and 1.815. Averaged over about 0.1 eV, the curve that gives those means has 1.408 at its own Fermi level, so the figures at the Fermi level depend much on how the states are smeared and sampled. Within 1.5 eV of the Fermi level, and averaged over about 0.1 eV, that density is highest (2.15) at +0.55 eV. It is lowest (0.58) at the lower end of that range.", "The remaining notes are on the crystal's structure and ground state.", "DFT often gives a metal weak moments that the real one lacks, so this one's may not be real."]}, "run_times": {"this_property": ["Our DFT code, r²SCAN single point with density of states, 4 runs (14 atoms, 9×9×9 k-mesh, 16×16×16 k-mesh for the density of states, spin-polarised): 2.4 to 3.8 h each on 16 vCPUs (AMD EPYC), summing to 12 h.", "Our DFT code, r²SCAN single point with density of states, 3 runs (14 atoms, 13×13×13 k-mesh, 16×16×16 k-mesh for the density of states, spin-polarised): 97 min to 1.9 h each on 32 vCPUs, summing to 5.3 h.", "Our DFT code, r²SCAN single point with density of states, with its SCF unconverged, 3 runs (14 atoms, 13×13×13 k-mesh, 16×16×16 k-mesh for the density of states, spin-polarised): 39 min to 4.6 h each on 32 vCPUs, summing to 5.9 h.", "Our DFT code, r²SCAN single point with density of states, out of memory, 2 runs (14 atoms, 13×13×13 k-mesh, 16×16×16 k-mesh for the density of states, spin-polarised): 4 to 5 s each on 32 vCPUs (AMD EPYC).", "Together these used 551 vCPU-hours.", "Of these, the runs added for the analysis of the shells (methods run: r²SCAN) used 237 vCPU-hours.", "Of these, the runs added for the analysis of the Fermi level (methods run: r²SCAN) used 314 vCPU-hours.", "A calculation may also rest on runs that weren't added for it."]}}